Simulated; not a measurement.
{"formula": "Sc4Mg3Pt", "space_group": "P4/mmm", "property": "magnetic ground state among collinear orders", "method": {"name": "r²SCAN", "program": "dft", "known_error": "On metals with no moment on V to Ni or in an f shell in our tests, it told rightly whether a magnet has a net moment or is an antiferromagnet in 4 of 7, gave moments to 7 of 18 that have no magnetic order, and made weak magnets' moments several times too large. Its competing phases and elements may have used any of our builds. Put on one zero, their energies agreed within 0.13 meV per atom in nine of ten, but about one magnetic run in fifty ended in another state."}, "notes": ["The moments are spins alone, and a site's is that within a sphere whose radius is about 0.4 of its atom's shortest bond.", "A label such as Sc1 counts that element's sites, in the structure's order.", "The values with spin–orbit coupling rest on a further run, with no atom moved and the spins started along c. All the others leave it out."], "caution": "Some of these results are doubtful; see the notes after them.", "structure": {"cell": {"a": 3.446, "c": 14.575}, "sites": [["Sc", "2g", 0, 0, 0.1337], ["Sc", "2g", 0, 0, 0.397], ["Mg", "1c", 0.5, 0.5, 0], ["Mg", "2h", 0.5, 0.5, 0.263], ["Pt", "1d", 0.5, 0.5, 0.5]], "relaxed_in": "r²SCAN", "starting_structure": "a calculated one from the Alexandria database"}, "values": {"magnetic_order": "antiferromagnetic", "kind_of_order_is_decided_in_this_method": false, "net_moment_μB_per_formula_unit": 0.0, "site_moments_μB": {"Sc1": [0.25, -0.25]}, "with_spin_orbit": {"sizes_of_spin_moments_μB": {"Sc": {"from": 0.0, "to": 0.26}}}, "without_it_on_the_same_k_points": {"sizes_of_spin_moments_μB": {"Sc": {"from": 0.0, "to": 0.26}}}, "list_of_orders": [{"order": "the ground state's order (spins opposed in all of the Sc1–Sc1 pairs at 3.90 Å and all at 10.68 Å)", "energy_meV_per_magnetic_atom": -1.5}, {"order": "spins opposed in none of the Sc1–Sc1 pairs at 3.90 Å and all at 10.68 Å", "energy_meV_per_magnetic_atom": -0.5}, {"order": "parallel spins", "energy_meV_per_magnetic_atom": 0}, {"order": "spins opposed in all of the Sc1–Sc1 pairs at 3.90 Å and none at 10.68 Å", "energy_meV_per_magnetic_atom": 0.2}]}, "ground_state": {"method": "r²SCAN", "program": "dft", "energy_above_hull_meV_per_atom": 45}, "notes_on_the_results": {"notes": ["By their coarse meshes of k-points, the list's energies can be several meV off.", "The magnetic order is undecided, since the lowest states are too close to rank with confidence. One of them has a net moment of 0.8 μB per formula unit, and the values are for another. Spins are parallel out to 3.45 Å, and opposed in all of the Sc1–Sc1 pairs at 3.90 Å and in none at 4.87 Å. The spins form alternating (001) layers, 3.9 to 10.7 Å apart. DFT often gives a metal weak moments that the real one lacks, so this one's may not be real.", "This is the lowest state found from 13 collinear starts. The list's distances and energies, per magnetic atom, are from rougher runs with fewer k-points, on the structure relaxed from parallel spins. With the full k-points, and relaxed only where that promised a gain, this state lies 1.5 meV per magnetic atom below parallel spins. Relaxing this order promised next to no gain, so its structure is the one to which the parallel start relaxed. The list leaves out the state without moments, which lies at +12.7. The atoms that count as magnetic here are half of the Sc."]}}